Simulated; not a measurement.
{"formula": "RbCd(CO3)F", "space_group": "P-6c2", "property": "Seebeck coefficient against doping and temperature", "of": {"carriers": "electrons"}, "method": {"name": "Boltzmann equation at a constant relaxation time, on r²SCAN's bands with spin–orbit coupling", "program": "The DFT code and BoltzTraP2 26.3.1", "known_error": "In our only tests with gaps over 1 eV in r²SCAN, on three oxides and TiCoSb, whose gaps reach 2.2 eV, it fell short of all 14 measured coefficients, typically by a third. Our checks add no k-points between the lines that a note describes, so a value can occasionally be off by several times what they show, above all where many bands cross near an edge, as in a supercell."}, "notes": ["Each mass is that of one parabolic band with as many electrons and the same conductivity or Seebeck coefficient.", "The values without an axis are for grains of all orientations side by side.", "While one sign of carrier conducts, the coefficient depends on how the relaxation time changes with energy, and not on its length. The second set of values has scattering in proportion to the density of states, which in doped crystals missed measurements by more, nearly always falling short, and sometimes had the wrong sign.", "The highest power factor is sought among the dopings of 10¹⁷ to 10²¹ per cm³ that give the coefficient the carriers' own sign, and leave the Fermi level within 0.5 eV of the gap.", "Doping only moves the Fermi level in the static crystal's bands, which is crude at 10²¹ per cm³. Phonon drag and polarons are left out, and whether the crystal can be so doped or so heated isn't calculated.", "The remaining notes are on the crystal's structure and ground state.", "The gap in r²SCAN is typically 20 to 30% too narrow, by our tests."], "caution": "Some of these results are doubtful; see the notes after them.", "values": {"net_doping_per_cm3": [1e+18, 1e+19, 1e+20, 1e+21], "seebeck_coefficient_microvolt_per_K": {"300 K": [-420, -228, -76, null], "600 K": [-510, -314, -136, null], "900 K": [-563, -366, -180, null]}, "seebeck_coefficient_with_scattering_by_density_of_states_microvolt_per_K": {"300 K": [-375, -187, -51, null], "600 K": [-464, -269, -99, null], "900 K": [-515, -319, -137, null]}, "seebeck_coefficient_by_axis_microvolt_per_K": {"a": {"300 K": [-419, -227, -76, null], "600 K": [-509, -313, -135, null], "900 K": [-562, -365, -178, null]}, "c": {"300 K": [-421, -229, -77, null], "600 K": [-512, -316, -138, null], "900 K": [-566, -369, -183, null]}}, "conductivity_over_relaxation_time_1e18_per_ohm_m_s": {"300 K": [0.049, 0.49, 4.8, null], "600 K": [0.048, 0.48, 4.7, null], "900 K": [0.047, 0.47, 4.7, null]}, "conductivity_over_relaxation_time_by_axis_1e18_per_ohm_m_s": {"a": {"300 K": [0.052, 0.52, 5.0, null], "600 K": [0.051, 0.51, 4.9, null], "900 K": [0.05, 0.49, 4.8, null]}, "c": {"300 K": [0.044, 0.44, 4.3, null], "600 K": [0.044, 0.43, 4.3, null], "900 K": [0.043, 0.43, 4.3, null]}}, "fermi_level_above_the_conduction_band_bottom_eV": {"300 K": [-0.06, 0.01, 0.13, null], "600 K": [-0.18, -0.05, 0.12, null], "900 K": [-0.31, -0.13, 0.09, null]}, "conductivity_mass_in_electron_masses": {"300 K": [0.57, 0.57, 0.59, null], "600 K": [0.58, 0.58, 0.6, null], "900 K": [0.59, 0.6, 0.61, null]}, "seebeck_mass_in_electron_masses": {"300 K": [0.56, 0.56, 0.57, null], "600 K": [0.57, 0.57, 0.57, null], "900 K": [0.57, 0.57, 0.58, null]}, "highest_power_factor_over_relaxation_time_1e10_W_per_m_K2_s": {"300 K": 3.1, "600 K": 8.7, "900 K": 16}, "doping_at_that_power_factor_per_cm3": {"300 K": 4e+19, "600 K": 1e+20, "900 K": 2e+20}, "seebeck_coefficient_at_that_power_factor_microvolt_per_K": {"300 K": -132, "600 K": -133, "900 K": -132}, "gap_of_these_bands_eV": 3.77}, "structure": {"cell": {"a": 5.215, "c": 9.093}, "sites": [["Rb", "2a", 0, 0, 0], ["Cd", "2d", "1/3", "2/3", 0.25], ["C", "2f", "2/3", "1/3", 0.25], ["O", "6k", 0.3952, 0.1231, 0.25], ["F", "2c", "1/3", "2/3", 0]], "relaxed_in": "r²SCAN", "starting_structure": "a measured one from the Crystallography Open Database"}, "ground_state": {"method": "r²SCAN", "program": "dft", "energy_above_hull_meV_per_atom": 0, "magnetic_order": "none"}, "notes_on_the_results": {"notes": ["The bands have a gap of 3.77 eV, against a gap of 3.77 eV without spin–orbit coupling.", "Within 0.3 eV of their bottom, the conduction bands have minima at Γ (one valley).", "The sums count the calculated bands' states within 1.2 eV of the band edges, with BoltzTraP2's limit on the Fermi function's argument (fd._FD_XMAX) set to 60. For the second set, our script finds the mean squared velocity at each energy in bins of 0.005 meV, on up to eight randomly shifted k-meshes.", "BoltzTraP2 interpolated the bands from 198 k-points that symmetry leaves distinct, and misses further points near the edges by about 1 meV. The crystal's lattice planes lie up to 9.1 Å apart, so each k-point near a band edge was put on a line of 16 across the zone, at right angles to those planes. As a check, the sums were repeated with lines of half as many, and with a Fourier series that is smoother from one line to the next, each time with other random shifts. That changes the given tables of Seebeck coefficients and conductivities by 3% or less, with a coefficient's size taken as at least 86 μV/K and at most 500.", "A null Seebeck coefficient at one doping is where the Fermi level would lie over 0.5 eV beyond the gap, which wasn't calculated."]}, "run_times": {"this_property": ["r²SCAN+SOC single point with band energies, 3 runs (14 atoms, 75 k-points): from 10 s (bands at 3 k-points) to 26 s (bands at 98 k-points) on 16 vCPUs (AMD EPYC), summing to 50 s.", "r²SCAN+SOC single point with band energies (14 atoms, 75 k-points, bands at 111 k-points): 4.3 min on 4 vCPUs (Intel Xeon).", "BoltzTraP2, band interpolation and Boltzmann transport, 3 runs (14 atoms, 14 bands): from 17 s to 18 s (both of those: 198 irreducible k-points) on 4 vCPUs (AMD EPYC), summing to 52 s.", "BoltzTraP2, band interpolation and search for valleys (14 atoms, 14 bands, 93 irreducible k-points): 2 s on 4 vCPUs (AMD EPYC).", "Together these used 34 vCPU-minutes."]}}